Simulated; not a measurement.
{"formula": "FeOCl", "space_group": "Pmmn", "property": "the elastic constants, and the bulk, shear and Young's moduli", "method": {"name": "small strains, starting from the crystal as relaxed in optB88-vdW", "program": "VASP 6.6.1", "run_in": "optB88-vdW", "as_run": ["VASP strained the relaxed crystal, in optB88-vdW."], "by_quantity": ["bulk modulus: optB88-vdW, Hill's mean"], "in_general": "The cell is strained slightly along each independent direction, its atoms are relaxed, and the elastic constants are read from the stresses, in the ground state's own method and magnetic order. The moduli are Hill's means for a dense polycrystal at 0 K. They say how a perfect crystal gives at first, and nothing of when it yields or breaks. Our DFT code, VASP or ABINIT gives the forces and stresses, and our own scripts fit the constants to them. Outside our DFT code they also relax the atoms, and they correct VASP's stress for its cutoff."}, "notes": ["VASP strained the relaxed crystal, in optB88-vdW."], "caution": "Some of these results are doubtful; see the notes after them.", "values": {"bulk_modulus_in_GPa": 42, "shear_modulus_in_GPa": 25, "Young's_modulus_in_GPa": 63}, "structure": {"origin_choice": 2, "cell": {"a": 3.372, "b": 3.666, "c": 7.852}, "sites": [["Fe", "2a", 0.25, 0.25, 0.1214], ["O", "2b", 0.25, 0.75, 0.052], ["Cl", "2b", 0.25, 0.75, 0.6679]], "relaxed_in": "optB88-vdW", "starting_structure": "a measured one from the Crystallography Open Database"}, "notes_on_the_results": {"notes": ["Elastic constants in GPa (atoms relaxed under strains of about 1%, x along a and y in the plane of a and b, averaged over magnetic domains): C₁₁ = 127, C₁₂ = 53.9, C₁₃ = 17.0, C₂₂ = 143, C₂₃ = 14.1, C₃₃ = 35.0, C₄₄ = 12.6, C₅₅ = 15.3, C₆₆ = 46.5.", "A polycrystal, by Hill's mean: bulk modulus 42.0 GPa, shear modulus 25.1 GPa, Young's modulus 62.7 GPa, Poisson's ratio 0.25. The crystal is so anisotropic that the mean is only a rough guide, since Reuss's and Voigt's bounds put the bulk modulus between 31.1 and 52.8 GPa and the shear modulus between 20.6 and 29.5 GPa."]}, "run_times": {"this_calculation": ["The learned potential PET-OMat, finite-difference Hessian to precondition DFT's relaxation, 9 runs (12 atoms): 9 to 13 s each on 4 vCPUs (Intel Xeon), summing to 1.8 min.", "VASP, optB88-vdW relaxation in a fixed cell for the elastic constants, 9 runs (12 atoms, 1,152 k-points, spin-polarised): from 66 min (2 steps) to 6.4 h (7 steps) on 16 vCPUs, summing to 27 h.", "VASP, optB88-vdW single point for the elastic constants (12 atoms, 1,152 k-points, spin-polarised): 53 min on 16 vCPUs (AMD EPYC).", "Together these used 444 vCPU-hours."]}}